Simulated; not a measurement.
{"formula": "LaIrPH", "space_group": "P4/nmm", "property": "plasma frequency and Fermi velocity", "method": {"name": "r²SCAN", "program": "The DFT code and BoltzTraP2 26.3.1", "known_error": "In our tests on 28 metals, its plasma frequencies missed the measured ones by 13% in the median and were mostly too high, most of all in the magnets Fe and FeSn, at 1.7 and 2.6 times the measured."}, "notes": ["BoltzTraP2 interpolated the bands from 936 irreducible k-points. The sums over the Fermi surface are at 300 K, without spin–orbit coupling. The plasma frequency is Drude's, unscreened. All electrons are taken to have one mean free path λ, which isn't calculated. Correlations that make electrons heavier are left out."], "structure": {"origin_choice": 2, "cell": {"a": 3.953, "c": 8.416}, "sites": [["La", "2c", 0.25, 0.25, 0.3205], ["Ir", "2a", 0.75, 0.25, 0], ["P", "2c", 0.25, 0.25, 0.8403], ["H", "2b", 0.75, 0.25, 0.5]], "relaxed_in": "r²SCAN", "starting_structure": "a calculated one, made by putting other elements into a structure from the Materials Project or the Crystallography Open Database and relaxing it with the learned potential PET-OMat"}, "values": {"plasma_frequency_eV": 1.96, "rms_fermi_velocity_1e5_m_per_s": 3.45, "resistivity_times_mean_free_path_1e-16_ohm_m2": 47.4, "lowest_plasma_frequency_eV": 1.67, "highest_plasma_frequency_eV": 2.09, "resistivity_times_mean_free_path_along_best_axis_1e-16_ohm_m2": 40.4, "resistivity_times_mean_free_path_along_worst_axis_1e-16_ohm_m2": 72.6}, "ground_state": {"method": "r²SCAN", "program": "dft", "energy_above_hull_meV_per_atom": 57, "magnetic_order": "none"}, "notes_on_the_results": {"notes": ["The plasma frequency is 2.09 eV in the ab plane and 1.67 along c, with a root mean square of 1.96. On their own k-mesh, these sums have 0.20 states per eV and atom at the Fermi level.", "The resistivity times λ is 40.4 × 10⁻¹⁶ Ω m² in the ab plane and 72.6 along c, with a harmonic mean of 47.4."]}, "run_times": {"this_property": ["r²SCAN single point with band energies, 2 runs (8 atoms, 384 k-points): 13 s (bands at 72 k-points) and 19 s (bands at 164 k-points) on 4 vCPUs (Intel Xeon).", "r²SCAN single point with band energies, 5 runs (8 atoms, 384 k-points): from 7 s (bands at 320 k-points) to 22 s (bands at 385 k-points) on 16 vCPUs, summing to 62 s.", "BoltzTraP2, band interpolation and Boltzmann transport, 4 runs (8 atoms, 4 bands): from 4 s (72 irreducible k-points) to 9 s (936 irreducible k-points) on 4 vCPUs (AMD EPYC), summing to 23 s.", "Together these used 20 vCPU-minutes."]}}